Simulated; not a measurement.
{"property": "XPS core-level shifts at a defect", "host": "zinc-blende GaAs", "formula": "GaAs", "space_group": "F-43m", "defect": "As on a site of Ga next to B on a site of Ga", "symbol": "As_Ga–B_Ga(+2)", "charge": 2, "series": ["Core-level shifts of B in zinc-blende GaAs", "Core-level shifts of the host's atoms around a guest on a site of Ga next to As on a site of Ga in zinc-blende GaAs"], "method": "Every value is calculated by DFT, and not measured, in the plane-wave PAW program VASP 6.6.1. The cell has 216 sites, on a lattice from r²SCAN in our DFT code, with one mean-value k-point, a cutoff of 410 eV, a finer grid for the density than usual and the PAW files As_GW, B_GW and Ga_GW. The Ga that gets a hole has Ga_d_GW instead, whose d shell is in the valence, both with the hole and without, but not in the relaxation or the table of atoms. The start is the lowest state of this charge in an earlier search of many sites, shapes and spins, in r²SCAN and HSE06. Its relaxation is in the meta-GGA r²SCAN, as a closed shell. That state's bonds, charges and core levels are used to choose at most three atoms, within 5.5 Å of the defect. On that structure, r²SCAN, the screened hybrid HSE06 and the GGA PBEsol give each one's binding energy as the difference of two total energies (ΔSCF), without and with a whole core hole. Its electron leaves the cell, the valence electrons relax, and the atoms and the other core electrons are held. The hole has no spin, and there is no spin–orbit coupling. Such an energy holds a constant of the PAW file, so only its shift is given, from a reference in the same supercell. Our own code aligns each cell with the perfect one by its far atoms' core levels, and takes out the potential of a charged defect's images, as Kumagai and Oba's point charges (Phys. Rev. B 89, 195205) in the crystal's calculated static permittivity. Bader charges are from critic2, with the smooth valence density summed in the whole density's basins, so they can differ from all-electron ones. The warm-ups start from neutral atoms' density, which in a charged cell draws a harmless warning from VASP's mixer (BRMIX).", "definitions": "A positive shift is to a higher binding energy. It's that between two peaks of one sample, with one Fermi level, in the limit of few defects. A defect that moves the Fermi level also moves all the peaks together, which isn't counted. A charged defect's own potential is counted, with no screening by free carriers or by a nearby defect of the other sign. The initial-state part is from the Kohn–Sham core level in the ground state, and the screening part is the rest, which is negative where the electrons screen the hole better than at the reference. The final state is the one that an SCF with a closed shell reached, and there are no satellites, widths or intensities. Few atoms lie beside a dilute defect, so a shift doesn't show that its peak could be seen. A small v is a vacancy.", "lab_check": "This method missed its lab check, whose mark was a mean miss of 25%. On 36 shifts of a host's atom with one or two known bonds changed, r²SCAN's mean miss was 0.63 eV, or 56% of the measured shifts' mean size (59% in HSE06 and 52% in PBEsol). Of the 34 that were measured at 0.3 eV or more, it gave 33 the right sign and 1 almost no shift, but it gave the smaller shift of Si–H in silicon the wrong sign. All are lines of O, C, Si, Ge or As, so no metal's line was checked, and none was measured at a lone defect in a bulk crystal. They are of the same bond at a surface, at an interface or in a film, where its strain, screening and charge differ. Our shift was too large in 13 of the 14 where our defect was charged (mostly O–H), and too small in 15 of the 22 where it was neutral. On 6 shifts between two forms of a guest, mostly in heavily doped or implanted samples, r²SCAN's mean miss was 2.55 eV (89%), with every sign right. Most of that miss is from two shifts in SiO₂ between forms of opposite charge, which it made about 2.5 times too large.", "known_error": "In our tests in r²SCAN, a cell about twice as large moved 35 shifts at 16 charged defects by a mean 0.02 eV (1.5% of their mean size) and at most 0.08, and 12 shifts at 6 neutral ones by a mean 0.04 eV (6%) and at most 0.15, at a deep defect in silicon. A cutoff of 600 eV with harder PAW files for the light elements moved 20 shifts by a mean 0.01 eV (0.7%). Like atoms' core levels in the perfect cells differ by up to 0.04 eV, and mostly by under 0.01, so a shift of under 0.1 eV means little. Searching 61 defects again, with three times the random moves, found a lower state at 7 of their 183 stable charges (4%).", "notes": ["With one k-point, atoms that should be alike beside a deep defect in silicon can differ in their places and shifts, and the most shifted of them is the one given. This host's narrow gap probably gives it the same error.", "In our test on one pair of gas molecules, the frozen core of this PAW file for B made the B 1s shift 7% larger than all-electron ΔSCF's in PySCF.", "This PAW file for As freezes the shallow 3d shell that holds the hole, which can put its shifts off, above all beside O or F. "], "lines": [{"line": "B 1s", "atom": "B2", "which": "the defect's own B", "neighbours_in_r²SCAN": "4 As at 2.15 to 2.20 Å", "Bader_charge_in_r²SCAN_e": 0.23, "against": "the line of B_Ga(0) in the same crystal", "shift_eV": {"r²SCAN": 0.51, "HSE06": 0.53, "PBEsol": 0.48}, "agreement_between_methods": "The three methods agree on the sign. They span 0.05 eV, or 10% of their mean size.", "parts_in_r²SCAN_eV": {"initial_state": 0.52, "screening": -0.01}, "alignment_and_images_included_in_r²SCAN_eV": 0.33, "reference_sites_in_r²SCAN": [{"neighbours": "4 As at 2.17 Å", "Bader_charge_e": 0.25}]}, {"line": "As 3d", "atom": "As1", "which": "part of the defect itself, on no site of As's own or sharing one", "neighbours_in_r²SCAN": "4 As at 2.47 to 2.55 Å", "Bader_charge_in_r²SCAN_e": 0.06, "against": "the line of As in the perfect crystal", "no_value": {"r²SCAN": "With the core hole, a level was partly filled."}}, {"line": "Ga 2p", "atom": "Ga11", "which": "of the Ga at and around the defect, the one with the largest initial-state shift, which is on or near a site of its own, 3.9 Å from the nearest part of the defect", "neighbours_in_r²SCAN": "4 As at 2.43 to 2.50 Å", "Bader_charge_in_r²SCAN_e": 0.66, "against": "the line of Ga in the perfect crystal", "shift_eV": {"r²SCAN": 0.51, "HSE06": 0.53, "PBEsol": 0.48}, "agreement_between_methods": "The three methods agree on the sign. They span 0.05 eV, or 10% of their mean size.", "parts_in_r²SCAN_eV": {"initial_state": 0.53, "screening": -0.02}, "alignment_and_images_included_in_r²SCAN_eV": 0.3, "reference_sites_in_r²SCAN": [{"neighbours": "4 As at 2.45 Å", "Bader_charge_e": 0.67}]}], "structure_in_r²SCAN": {"shape": "One As lies on a 4-fold site of Ga, with 4 As at 2.47 to 2.55 Å. One B lies on a 4-fold site of Ga, with 4 As at 2.15 to 2.20 Å. Those two atoms are 3.94 Å apart.", "largest_force_eV_per_Å": 0.02, "triplet_above_the_closed_shell_at_this_structure_and_k_point_eV": 0.66, "nearest_and_most_shifted_atoms": {"columns": "atom, x, y and z (Å from the defect's middle), Bader charge (e), and initial-state shift (eV; As 3d, B 1s and Ga 2p) from its own site in the perfect crystal, or for one of the defect's own atoms from its reference. The initial-state shifts of Ga are rough here, with the d shell frozen, which has moved them by up to 0.6 eV, or more than their size", "rows": ["As1 -1.393 1.393 -0.026 +0.06 +2.61", "B2 1.393 -1.393 0.026 +0.23 +0.52", "As3 2.659 -0.138 1.231 -0.52 +0.65", "As4 0.139 -2.659 1.231 -0.52 +0.65", "As5 2.621 -2.621 -1.290 -0.53 +0.64", "As6 0.161 -0.161 -1.322 -0.30 +1.46", "As7 -0.019 2.869 1.403 -0.42 +1.19", "As8 -2.869 0.019 1.403 -0.42 +1.19", "As9 -2.853 2.854 -1.457 -0.42 +1.20", "Ga10 -1.327 -1.402 2.770 +0.66 +0.57", "Ga11 1.402 1.328 2.770 +0.66 +0.57", "Ga12 1.410 -4.175 2.760 +0.67 +0.35", "Ga13 4.175 -1.410 2.760 +0.67 +0.35", "Ga14 4.158 -4.158 -0.010 +0.67 +0.40", "Ga15 4.175 1.385 -0.040 +0.67 +0.42", "Ga16 -1.385 -4.174 -0.040 +0.67 +0.42"]}, "references": {"B_Ga(0)": "One B lies on a 4-fold site of Ga, with 4 As at 2.17 Å."}, "primitive_cell_Å": ["2.8340 -2.8341 0.0000", "-2.8340 0.0000 -2.8340", "2.8340 2.8341 0.0000"], "supercell_matrix": [[3, 6, 3], [3, 0, 3], [3, 0, -3]], "nearest_image_Å": 17}, "run_times": ["r²SCAN relaxation in VASP, with core levels and a triplet's single point, 2 runs (216 atoms): 1,408 to 1,491 s each on 16 vCPUs (AMD EPYC).", "r²SCAN relaxation of the perfect cell in VASP, with core levels (216 atoms): 655 s on 16 vCPUs (AMD EPYC).", "r²SCAN single point in VASP, and its Bader charges in critic2, 3 runs (216 atoms): 845 to 976 s each on 16 vCPUs (AMD EPYC, Intel Xeon).", "r²SCAN single points without a core hole and with each, in VASP, from a semilocal warm-up, 5 runs (216 atoms): 730 to 1,896 s each on 16 vCPUs (AMD EPYC, Intel Xeon).", "HSE06 single point without a core hole, in VASP, from a semilocal warm-up, 5 runs (216 atoms): 1,531 to 2,735 s each on 16 vCPUs (AMD EPYC, Intel Xeon).", "HSE06 single point with a core hole, in VASP, from a semilocal warm-up, 5 runs (216 atoms): 1,613 to 2,568 s each on 16 vCPUs (AMD EPYC, Intel Xeon).", "PBEsol single points without a core hole and with each, in VASP, from a semilocal warm-up, 5 runs (216 atoms): 333 to 750 s each on 16 vCPUs (AMD EPYC).", "PBEsol single point without a core hole, in VASP, from a semilocal warm-up (216 atoms): 140 s on 16 vCPUs (Intel Xeon)."]}